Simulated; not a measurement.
{"formula": "MnGa2AlS6", "space_group": "C2/c", "property": "phonon spectrum", "method": {"name": "harmonic phonons by finite displacements in r²SCAN", "program": "The DFT code for the forces and phonopy 4.13 for the interpolation, with our own scripts for the force constants and sums", "known_error": "In our tests of r²SCAN on magnetic insulators, mostly with a U, the highest optical frequency at Γ, without any longitudinal shift, was typically 1% from the measured one and at worst 35% (17 crystals), and the entropy, which lacks the spins' part, up to 22% too low (4)."}, "notes": ["The force constants are from frozen waves at 6 distinct wavevectors, on a superlattice that is at least 12 Å across.", "The sums over the modes are given whether or not the crystal survives to each temperature, and leave out anharmonicity, thermal expansion and the spins' part.", "An instability between the calculated wavevectors could be missed, as could a weak one to a uniform strain.", "The Debye temperature is that of a Debye spectrum with the same mean frequency, and can lie far from the usual one, which rests on the sound waves.", "The dispersion's lines are in the reciprocal axes of the conventional cell, and run from Γ up to the wave that doubles the primitive cell. A point with * is interpolated, which is least sure for the lowest branches, and can make a real mode imaginary. Without the LO–TO splitting, its longitudinal modes may be too low at ζ = 0, and any interpolated point is less sure.", "Wavevectors q are in the reciprocal axes of the conventional cell.", "The remaining notes are on the crystal's structure and ground state.", "r²SCAN can choose the wrong magnetic order, or give one to a crystal that really has none."], "caution": "Some of these results are doubtful; see the notes after them.", "values": {"has_imaginary_modes": false, "highest_frequency_cm-1": 417, "optical_frequencies_at_gamma_cm-1": [83, 84, 88, 90, 102, 103, 104, 112, 116, 122, 123, 125, 128, 129, 145, 150, 152, 162, 177, 186, 187, 193, 209, 217, 220, 220, 222, 238, 241, 244, 261, 266, 270, 282, 283, 293, 295, 302, 313, 315, 329, 334, 334, 348, 354, 355, 368, 371, 372, 378, 379, 381, 382, 386, 387, 389, 399], "frequencies_at_zone_boundary_cm-1": {"q = (1/2, 1/2, 0)": [59, 62, 72, 72, 81, 90, 92, 107, 107, 109, 113, 118, 124, 125, 125, 133, 141, 148, 150, 153, 157, 163, 170, 179, 192, 196, 206, 221, 223, 228, 239, 243, 251, 260, 265, 269, 278, 286, 288, 293, 304, 306, 319, 333, 334, 337, 352, 356, 365, 367, 371, 375, 380, 381, 386, 389, 390, 393, 398, 417], "q = (1, 0, 0)": [63, 65, 70, 79, 85, 85, 92, 100, 103, 103, 111, 114, 116, 126, 131, 142, 144, 156, 156, 160, 168, 169, 173, 176, 193, 202, 206, 212, 223, 223, 224, 233, 239, 243, 268, 273, 283, 283, 286, 294, 302, 303, 323, 324, 327, 346, 347, 360, 367, 372, 372, 376, 378, 384, 386, 388, 392, 398, 409, 417], "q = (1, 0, 1/2)": [74, 74, 87, 87, 96, 96, 97, 97, 107, 107, 115, 115, 125, 125, 127, 127, 132, 132, 146, 146, 169, 169, 178, 178, 204, 204, 211, 211, 226, 226, 230, 230, 239, 239, 268, 268, 278, 278, 294, 294, 298, 298, 330, 330, 342, 342, 348, 348, 370, 370, 378, 378, 381, 381, 386, 386, 399, 399, 405, 405], "q = (0, 0, 1/2)": [76, 76, 82, 82, 84, 84, 94, 94, 108, 108, 115, 115, 120, 120, 124, 124, 132, 132, 150, 150, 156, 156, 181, 181, 203, 203, 212, 212, 225, 225, 239, 239, 254, 254, 280, 280, 288, 288, 296, 296, 307, 307, 320, 320, 338, 338, 349, 349, 373, 373, 375, 375, 377, 377, 385, 385, 386, 386, 395, 395], "q = (1/2, 1/2, 1/2)": [77, 78, 84, 85, 95, 96, 97, 100, 103, 106, 111, 118, 119, 119, 126, 130, 132, 136, 151, 156, 164, 166, 173, 178, 202, 203, 204, 213, 221, 229, 231, 231, 240, 247, 278, 278, 283, 287, 290, 300, 303, 306, 319, 321, 338, 348, 350, 351, 371, 372, 374, 374, 378, 378, 382, 388, 389, 389, 404, 406]}, "dispersion_cm-1": {"(ζ, 0, 0)": {"ζ = 0": [0, 0, 0, 83, 84, 88, 90, 102, 103, 104, 112, 116, 122, 123, 125, 128, 129, 145, 150, 152, 162, 177, 186, 187, 193, 209, 217, 220, 220, 222, 238, 241, 244, 261, 266, 270, 282, 283, 293, 295, 302, 313, 315, 329, 334, 334, 348, 354, 355, 368, 371, 373, 378, 379, 381, 382, 385, 387, 389, 399], "ζ = 1/2*": [41, 42, 79, 80, 85, 87, 89, 97, 99, 103, 110, 114, 115, 122, 124, 135, 138, 148, 152, 159, 162, 173, 181, 182, 192, 203, 208, 220, 225, 228, 232, 232, 241, 257, 266, 269, 282, 282, 288, 295, 304, 306, 320, 322, 331, 338, 350, 354, 367, 371, 372, 373, 377, 380, 385, 386, 391, 395, 401, 406], "ζ = 1": [63, 65, 70, 79, 85, 85, 92, 100, 103, 103, 111, 114, 116, 126, 131, 142, 144, 156, 156, 160, 168, 169, 173, 176, 193, 202, 206, 212, 223, 223, 224, 233, 239, 243, 268, 273, 283, 283, 286, 294, 302, 303, 323, 324, 327, 346, 347, 360, 367, 372, 372, 376, 378, 384, 386, 388, 392, 398, 409, 417]}, "(0, ζ, 0)": {"ζ = 0": [0, 0, 0, 83, 84, 88, 90, 102, 103, 104, 112, 116, 122, 123, 125, 128, 129, 145, 150, 152, 162, 177, 186, 187, 193, 209, 217, 220, 220, 222, 238, 241, 244, 261, 266, 270, 282, 283, 293, 295, 302, 313, 315, 329, 334, 334, 348, 354, 355, 368, 371, 373, 378, 379, 381, 382, 385, 387, 389, 399], "ζ = 1/2*": [39, 58, 78, 78, 80, 85, 92, 101, 103, 105, 108, 117, 118, 127, 131, 142, 143, 148, 156, 156, 160, 164, 167, 181, 193, 197, 206, 216, 226, 228, 238, 241, 246, 260, 265, 271, 280, 284, 290, 292, 299, 310, 321, 330, 333, 342, 352, 354, 362, 368, 370, 379, 380, 381, 386, 388, 389, 399, 401, 406], "ζ = 1": [63, 65, 70, 79, 85, 85, 92, 100, 103, 103, 111, 114, 116, 126, 131, 142, 144, 156, 156, 160, 168, 169, 173, 176, 193, 202, 206, 212, 223, 223, 224, 233, 239, 243, 268, 273, 283, 283, 286, 294, 302, 303, 323, 324, 327, 346, 347, 360, 367, 372, 372, 376, 378, 384, 386, 388, 392, 398, 409, 417]}, "(0, 0, ζ)": {"ζ = 0": [0, 0, 0, 83, 84, 88, 90, 102, 103, 104, 112, 116, 122, 123, 125, 128, 129, 145, 150, 152, 162, 177, 186, 187, 193, 209, 217, 220, 220, 222, 238, 241, 244, 261, 266, 270, 282, 283, 293, 295, 302, 313, 315, 329, 334, 334, 348, 354, 355, 368, 371, 373, 378, 379, 381, 382, 385, 387, 389, 399], "ζ = 1/4*": [45, 45, 81, 81, 86, 92, 93, 99, 99, 108, 112, 114, 119, 120, 123, 126, 131, 135, 145, 152, 161, 162, 186, 186, 202, 211, 212, 215, 224, 227, 237, 238, 248, 254, 269, 281, 284, 286, 296, 299, 303, 308, 317, 326, 336, 336, 348, 354, 366, 370, 370, 377, 378, 380, 380, 384, 385, 387, 388, 398], "ζ = 1/2": [76, 76, 82, 82, 84, 84, 94, 94, 108, 108, 115, 115, 120, 120, 124, 124, 132, 132, 150, 150, 156, 156, 181, 181, 203, 203, 212, 212, 225, 225, 239, 239, 254, 254, 280, 280, 288, 288, 296, 296, 307, 307, 320, 320, 338, 338, 349, 349, 373, 373, 375, 375, 377, 377, 385, 385, 386, 386, 395, 395]}}, "density_of_states": {"bin_width_cm-1": 25, "percent_of_modes": [0, 1, 2, 10, 11, 8, 6, 4, 7, 8, 3, 8, 5, 6, 7, 13, 2]}, "mean_frequency_cm-1": 234, "mean_frequency_by_element_cm-1": {"Mn": 185, "Ga": 179, "Al": 266, "S": 255}, "debye_temperature_of_the_mean_frequency_K": 449, "widest_gap_cm-1": 0, "zero_point_energy_meV_per_atom": 43.5, "vibrational_free_energy_meV_per_atom": {"50 K": 43, "100 K": 41, "200 K": 27, "298 K": 4, "600 K": -108, "1000 K": -314}, "vibrational_entropy_J_per_K_mol_atoms": {"50 K": 2.0, "100 K": 7.5, "200 K": 18.4, "298 K": 26.7, "600 K": 43.1, "1000 K": 55.6}, "isochoric_heat_capacity_J_per_K_mol_atoms": {"50 K": 4.7, "100 K": 11.7, "200 K": 19.4, "298 K": 22.1, "600 K": 24.2, "1000 K": 24.7}, "isochoric_specific_heat_at_298_K_J_per_g_K": 0.534, "mean_on_site_force_constant_N_per_m": {"Mn": 136, "Ga": 174, "Al": 127, "S": 145}, "rms_displacement_along_one_axis_at_298_K_Å": {"Mn": 0.091, "Ga": 0.088, "Al": 0.091, "S": 0.096}, "rms_displacement_along_one_axis_at_0_K_Å": {"Mn": 0.046, "Ga": 0.042, "Al": 0.054, "S": 0.052}, "rms_displacement_by_axis_at_298_K_Å": {"Mn": {"a": 0.095, "b": 0.079, "c": 0.093}, "Ga": {"a": 0.09, "b": 0.088, "c": 0.085}, "Al": {"a": 0.094, "b": 0.087, "c": 0.091}, "S": {"a": 0.106, "b": 0.092, "c": 0.087}}}, "structure": {"cell": {"a": 11.513, "b": 10.565, "c": 6.351, "beta": 97.59}, "sites": [["Mn", "4e", 0, 0.0895, 0.25], ["Ga", "8f", 0.1827, 0.4074, 0.2937], ["Al", "4e", 0, 0.7428, 0.25], ["S", "8f", 0.1138, 0.0858, 0.6346], ["S", "8f", 0.1185, 0.2364, 0.098], ["S", "8f", 0.1281, 0.4089, 0.6247]], "relaxed_in": "r²SCAN", "starting_structure": "a calculated one from the Alexandria database"}, "ground_state": {"method": "r²SCAN", "program": "dft", "energy_above_hull_meV_per_atom": 66, "magnetic_order": "antiferromagnetic"}, "notes_on_the_results": {"notes": ["No Born charges could be had, so the LO–TO splitting is left out near Γ, and the top of each band of modes may be too low. So may the highest frequency, and any gap between the bands may be too wide or not be real.", "The zone's boundary is listed only where a wave doubles the cell. The softest mode there has 50% of its kinetic energy on Ga and 42% on S, and moves the atoms mostly along c.", "The spectrum has no gap wider than 6 cm⁻¹.", "The forces are those of its calculated antiferromagnetic order at 0 K.", "The remaining notes are on the crystal's structure and ground state.", "Without a U, the gap in r²SCAN of a compound with moments on an open d shell can be several times too narrow."]}, "run_times": {"this_property": ["r²SCAN single point, 142 runs (spin-polarised): from 40 s (40 atoms, 96 k-points) to 8.5 min (80 atoms, 48 k-points) on 16 vCPUs, summing to 6.8 h.", "PBEsol+U single point, 3 runs (40 atoms, spin-polarised): from 20 s (16 k-points) to 43 s (128 k-points) on 16 vCPUs, summing to 85 s.", "PBEsol+U search for the lowest filling of the orbitals (40 atoms, 4 k-points, spin-polarised, light settings): 1.9 min on 4 vCPUs (Intel Xeon).", "PBEsol+U relaxation (40 atoms, 54 k-points, spin-polarised, 14 steps): 94 s on 16 vCPUs (Intel Xeon).", "PBEsol+U single point with band energies (40 atoms, 128 k-points, bands at 123 k-points, spin-polarised): 2.8 min on 16 vCPUs (Intel Xeon).", "phonopy, phonon spectrum and thermal properties from given force constants (20 atoms): 3 s on 4 vCPUs (AMD EPYC).", "phonopy, phonon density of states from given force constants (20 atoms): 2 s on 4 vCPUs (AMD EPYC).", "phonopy, phonon dispersion from given force constants (20 atoms): 2 s on 4 vCPUs (AMD EPYC).", "Together these used 110 vCPU-hours."]}}